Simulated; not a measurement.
{"formula": "Mg2Pd3Al5", "space_group": "Cmc2_1", "property": "optical response and colour of a metal", "method": {"name": "r²SCAN", "program": "dft", "known_error": "In our tests on 21 metals, its reflectance near 633 nm missed the measured one by 4 percentage points in the median, but by 19 to 28 in copper, TiN and AuAl₂, and in an earlier test by 38 in VN."}, "notes": ["The spectrum is that of independent particles, without local fields or spin–orbit coupling. The free electrons' damping isn't calculated, but taken as 0.1 eV. The transitions between bands are smeared by 0.1 eV, and their lifetimes, which would smooth peaks and dips, are left out.", "A reflectance is a flat surface's at normal incidence, and the colour is that of its mirror reflection in daylight. They and ε are means over polarisations. The film is free-standing and has that mean ε, and the sunlight is AM1.5G. The sphere is far smaller than the wavelength, and a value for a range is a mean over photon energy.", "The lowest plasmon is taken as the first energy at which ε₁ rises through zero with an ε₂ under 2, or under 5 if that zero is sharp. The strongest peak of energy loss can lie far higher. Over 8 eV ε₁ often grazes zero, so the plasmon can be many eV wide, and another zero could have counted. Its energy hasn't been tested against measurement."], "values": {"unscreened_plasma_energy_of_free_electrons_eV": 4.44, "least_unscreened_plasma_energy_over_polarisations_eV": 3.21, "polarisation_of_plasmon_and_onset": "along a", "lowest_plasmon_eV": 15.69, "interband_onset_eV": null, "reflectance_percent": {"450 nm": 60, "550 nm": 66, "633 nm": 67, "650 nm": 67}, "permittivity_at_633_nm": {"ε1": -12, "ε2": 23}, "interband_ε2": {"0.5 eV": 107, "0.75 eV": 65, "1 eV": 42, "1.25 eV": 38, "1.5 eV": 29, "2 eV": 22, "3 eV": 11, "5 eV": 5.4}, "plasmonic_quality_−ε1/ε2_at_633_nm": 0.52, "colour_CIELAB": {"L*": 85, "a*": 0, "b*": 5, "C*": 5}, "sunlight_absorbed_by_an_opaque_piece_percent": 31, "daylight_through_a_10_nm_film_percent": 22, "width_of_hyperbolic_range_eV": 0.0, "absorption_of_a_small_sphere_in_water_um2_per_um3": {"400 to 700 nm": 16, "700 to 1350 nm": 3.8}, "mean_interband_ε2_from_800_to_2500_nm": 52}, "structure": {"cell": {"a": 4.247, "b": 24.367, "c": 6.339}, "sites": [["Mg", "4a", 0, 0.0281, 0], ["Mg", "4a", 0, 0.3056, 0.2415], ["Pd", "4a", 0, 0.126, 0.7714], ["Pd", "4a", 0, 0.273, 0.7527], ["Pd", "4a", 0, 0.4661, 0.8078], ["Al", "4a", 0, 0.0899, 0.3933], ["Al", "4a", 0, 0.199, 0.0508], ["Al", "4a", 0, 0.1995, 0.461], ["Al", "4a", 0, 0.3773, 0.5961], ["Al", "4a", 0, 0.4321, 0.1872]], "relaxed_in": "r²SCAN", "starting_structure": "a calculated one from the Alexandria database"}, "ground_state": {"method": "r²SCAN", "program": "dft", "energy_above_hull_meV_per_atom": 74, "magnetic_order": "none"}, "notes_on_the_results": {"notes": ["The free electrons' plasma energy is 4.44 eV (5.5 along a, 3.2 along b and 4.4 along c). The plasmon is given for light polarised along a, where the crystal conducts best. With the transitions between bands, the lowest plasmon lies at 15.69 eV, where that polarisation's ε₁ rises through zero and ε₂, with the free electrons' part, is 0.67.", "For light polarised along a, the ε₂ of the transitions between bands is already over 1 at 0.3 eV, the lowest energy that is looked at, so no onset is given. A clear window, in which it stays under 1 just above the plasmon, is looked for only where the plasmon lies under 5 eV.", "At 633 nm, depending on the polarisation, it reflects 63% along a, 67% along b and 70% along c, a contrast of 7 points.", "The absorption of a small sphere of it in water has no strong, clear peak between 0.5 and 5 eV, but rises to 99 μm² per μm³ by 5 eV. The sphere's plasmon needs ε₁ near −3.5 and a small ε₂."]}, "run_times": {"this_property": ["r²SCAN single point with independent-particle optics (20 atoms, 200 k-points, 220 bands, k·p interpolation between the k-points): 89 s on 16 vCPUs (AMD EPYC)."]}}